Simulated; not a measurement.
{"formula": "K3Cd2SbO6", "space_group": "C2/m", "property": "point defect", "of": {"defect": "W on Sb's site"}, "method": {"name": "r²SCAN supercell at one k-point, searched from several starting structures in PBEsol, relaxed in VASP, given its energies by single points in our DFT code, corrected for its size, and set against HSE06's band edges", "program": "VASP 6.6.1 for the supercells' structures, with our DFT code for their energies, our DFT code for the band edges and the permittivity, and pydefect 0.10.1 for the correction", "known_error": "Twenty donors' levels were 0.15 eV from measured ones on average, but the seven deeper than 0.1 eV were 0.4 off and the worst 1.4; formation energies were 0.5 eV off for Schottky and Frenkel pairs, nearly all in halides, and a like calculation of neutral oxygen vacancies was 0.8 eV off. All those tests but the oxygen vacancies' had VASP's energies for the supercells, and not our DFT code's. The cells weren't relaxed again in our DFT code, which would usually change the energies only slightly. A capture's relaxation and emission peak are more sensitive to that."}, "notes": ["Charges from +1 to −1 were calculated, in a supercell of 60 atoms whose images lie 9.8 Å apart. There, at one mean-value k-point, away from Γ, VASP relaxed nine defect structures with PBEsol, and then, with r²SCAN, the best at each charge that the defect held. A relaxation stops, often at its first step in the second functional, once it is predicted to gain under 4 meV more in the first or 8 meV in the second, and that gain is counted. One that runs out of steps may have up to 50 meV left. The size correction (after Kumagai and Oba) uses a static permittivity of 7.8 to 11.8 by axis.", "Spin–orbit coupling is left out, though it is strong in the 5d shell of W, so any level or spin that involves that shell is less sure.", "The remaining notes are on the crystal's structure and ground state.", "The gap of an oxide of Zn, Cd, In or tetravalent Sn in r²SCAN is often half the real one."], "caution": "Some of these results are doubtful; see the notes after them.", "structure": {"cell": {"a": 5.797, "b": 10.029, "c": 6.353, "beta": 107.64}, "sites": [["K", "2a", 0, 0, 0], ["K", "4g", 0, 0.324, 0], ["Cd", "4h", 0, 0.1659, 0.5], ["Sb", "2d", 0, 0.5, 0.5], ["O", "4i", 0.2735, 0, 0.6895], ["O", "8j", 0.2084, 0.3542, 0.6859]], "relaxed_in": "r²SCAN", "starting_structure": "a calculated one from the Alexandria database"}, "values": {"host_band_gap_eV": 3.33, "stable_charges": [1, 0], "further_charges_may_be_stable": true, "transition_levels": [{"charges": "+1/0", "above_valence_band_eV": 2.98, "below_conduction_band_eV": 0.35, "kind": "electron localised at the defect"}], "formation_energy_with_fermi_level_at_valence_band_top_eV": {"+1": -1.38, "0": 1.59}, "formation_energy_with_fermi_level_in_mid_gap_eV": 0.28, "growth_for_these_energies": {"favours_the_defect": "most", "chemical_potentials_from_elements_at_0_K_eV": {"W": -4.43, "Sb": -1.11}, "in_equilibrium_with": ["solid CdO from the Materials Project", "solid KCd₁₃ from the Materials Project", "solid K₂WO₄ from the Materials Project", "solid K₄WO₅ from the Materials Project"]}, "unpaired_electrons": {"+1": 0, "0": 1}, "capture_of_a_carrier": {"charge_before": 0, "captures": "hole", "zero_phonon_line_eV": 2.98, "relaxation_energy_eV": 0.78, "mean_phonon_energy_meV": 68, "huang_rhys_factor": 11.5, "classical_barrier_to_nonradiative_capture_eV": 1.56, "emission_peak_if_radiative_eV": 2.2, "emission_width_at_300_K_eV": 0.58}}, "ground_state": {"method": "r²SCAN", "program": "our DFT code", "energy_above_hull_meV_per_atom": 0, "magnetic_order": "none"}, "notes_on_the_results": {"notes": ["Aligned by the mean electrostatic potential, HSE06's valence-band top lies 0.76 eV below r²SCAN's, and its conduction-band bottom 0.24 eV above r²SCAN's, whose gap is 2.32 eV with the supercell's settings. These values leave out spin–orbit coupling, which hardly changes the ground state's gap. Unless it is said below, a deep level stays put while those edges move, so its depth changes by that edge's shift.", "The formation energies and levels are from single points in our DFT code with r²SCAN, at the same k-point, on the structures that VASP relaxed: the perfect cell's and the defect's at charges of +1 and 0, and also as the trapped electron distorts it. The elements' energies are our DFT code's too, as the chemical potentials are. The structures, the spins, the orbitals that decide which states count and the relaxation that follows a capture are VASP's. So are r²SCAN's own gap and band edges above, and the energy by which the perfect crystal traps a carrier, which therefore compares only roughly with the energies here.", "At the level (+1/0) the electron is localised on a single W (one with 6 O neighbours). Its energy is taken from the orbital that it fills, in the distorted cell with that orbital empty, since r²SCAN would spread it out, and moves with the conduction-band bottom from r²SCAN to HSE06. It isn't known whether the defect can turn negative, since no starting structure put a second electron into the first one's distortion.", "At a charge of +1, it has 6 O at 1.96 Å, where Sb had 6 O at 2.03 Å. At a charge of 0 the defect has the localised electron. 67% of its orbital is on one W. The W's 6 bonds to O, of 1.96 Å, change by between −0.01 and +0.07 Å.", "At a charge of 0 the defect can capture a hole from the valence-band top, which frees 2.98 eV. The atoms then move, by 1.5 amu^½ Å in mass-weighted distance, and give 0.78 eV to phonons, so the emission peaks at 2.20 eV. Of that relaxation, 0.36 eV is the correction for the cell's size, mostly for the ions' polarisation beyond it. The motion and its forces are only those within the cell. By the forces that set off that motion, the phonons' mean energy is 68 meV, and so the Huang–Rhys factor is 11. That makes the band 0.54 eV wide at half its height in the cold, and 0.58 eV at 300 K. The two states' parabolas cross 1.6 eV up, which is the classical barrier to capture without light. Any error in HSE06's gap passes into these energies. Stiff modes rule the phonons' mean energy, so the Huang–Rhys factor is a lower bound. This isn't the light of a transition within W's own d or f shells, which wasn't calculated. The hole is taken from its band's edge, though by this method it first traps itself in this crystal, by 0.38 eV, which would lower the zero-phonon line by as much. In our tests in GaN, this method's emission peaks were 0.15 to 0.9 eV too low.", "Where W has a partly filled d or f shell, its levels are less sure, since r²SCAN misplaces such a shell. At a charge of −1 the extra electrons spread widely from each of the search's usual starting structures that settled in PBEsol, whose conduction band lies too low. So three distorted starting structures were relaxed again at a k-point where that band lies 0.87 eV higher. None gave a settled structure with those electrons localised in the gap. A DX centre isn't ruled out.", "O₂ is taken as no richer than at 1000 K and 1 bar, and all else is at 0 K. With the Fermi level less than 1.38 eV above the valence-band top its energy is below zero, so it would form until it had pushed the Fermi level back.", "Only the nearest neighbours are listed, so longer bonds may be left out. HSE06 often makes so wide a gap too narrow, by a few tenths of an eV or, in the widest, by over 2 eV, so levels may lie further from one edge or both than is given, and one just inside the true gap may be missed. The edges' error also passes into the formation energies of charged states, and of those with a shallow or localised carrier."]}, "run_times": {"this_property": ["Our DFT code, r²SCAN single point, 5 runs: from 14 s (60 atoms, 1 k-point) to 42 s (60 atoms, 1 k-point, spin-polarised) on 4 vCPUs (Intel Xeon), summing to 2.0 min.", "Our DFT code, HSE06 single point with band energies (12 atoms, 63 k-points, bands at 4 k-points): 2.4 min on 16 vCPUs (Intel Xeon).", "Our DFT code, r²SCAN single point with band energies (12 atoms, 5×5×5 k-mesh, bands at 4 k-points): 20 s on 4 vCPUs (Intel Xeon).", "Our DFT code, r²SCAN DFPT Γ-point phonons, permittivity and Born charges with their ground state (12 atoms, 100 k-points, further k-points of its own for the field's response): 39 s on 16 vCPUs (Intel Xeon).", "pydefect, finite-size charge corrections, 12 runs: 1 to 4 s each on 4 vCPUs, summing to 21 s.", "Our DFT code, r²SCAN single point with band energies (12 atoms, 5×5×5 k-mesh, bands at 15 k-points): 15 s on 4 vCPUs (Intel Xeon).", "Its runs, timed or not, include those on the perfect crystal, and any on an element, but not those behind its hull of competing phases."]}}